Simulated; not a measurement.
{"formula": "BaLa2In2O7", "space_group": "P4_2/mnm", "property": "point defect", "of": {"defect": "Mg on In's site"}, "method": {"name": "r²SCAN supercell at one k-point, searched from several starting structures in PBEsol, corrected for its size, and set against HSE06's band edges", "program": "VASP 6.6.1, with our DFT code for the band edges and the permittivity, and pydefect 0.10.1 for the correction", "known_error": "Twenty-four acceptors' levels were 0.26 eV from measured ones on average, and mostly too deep; formation energies were 0.5 eV off for Schottky and Frenkel pairs, nearly all in halides, and a like calculation of neutral oxygen vacancies was 0.8 eV off."}, "notes": ["Charges from +1 to −1 were calculated, in a supercell of 96 atoms whose images lie 8.4 Å apart. There, at one mean-value k-point, away from Γ, VASP relaxed eleven defect structures with PBEsol, and then, with r²SCAN, the best at each charge that the defect held. A relaxation stops, often at its first step in the second functional, once it is predicted to gain under 4 meV more in the first or 8 meV in the second, and that gain is counted. One that runs out of steps may have up to 50 meV left. The size correction (after Kumagai and Oba) uses a static permittivity of 22.", "Only the nearest neighbours are listed, so longer bonds may be left out.", "The remaining notes are on the crystal's structure and ground state.", "The gap in r²SCAN is typically 20 to 30% too narrow, by our tests."], "caution": "Some of these results are doubtful; see the notes after them.", "structure": {"cell": {"a": 5.942, "c": 20.798}, "sites": [["Ba", "4f", 0.2421, 0.2421, 0], ["La", "8j", 0.2257, 0.2257, 0.1846], ["In", "8j", 0.2424, 0.2424, 0.3989], ["O", "4e", 0, 0, 0.0914], ["O", "4e", 0, 0, 0.3679], ["O", "4g", 0.2969, 0.7031, 0], ["O", "8h", 0, 0.5, 0.1131], ["O", "8j", 0.3136, 0.3136, 0.29]], "relaxed_in": "r²SCAN", "starting_structure": "a measured one from the Crystallography Open Database"}, "values": {"stable_charges": null, "transition_levels": null, "formation_energy_with_fermi_level_at_valence_band_top_eV": null, "formation_energy_with_fermi_level_in_mid_gap_eV": null}, "ground_state": {"method": "r²SCAN", "program": "our DFT code", "energy_above_hull_meV_per_atom": 0, "magnetic_order": "none"}, "notes_on_the_results": {"notes": ["The band edges are HSE06's, by our DFT code, 4.1 eV apart. Aligned by the mean electrostatic potential, HSE06's valence-band top lies 0.65 eV below r²SCAN's, and its conduction-band bottom 0.17 eV above r²SCAN's, whose gap is 3.27 eV with the supercell's settings. Unless it is said below, a deep level stays put while those edges move, so its depth changes by that edge's shift.", "The defect's levels aren't settled, since at a charge of 0 a run didn't finish or didn't settle.", "The study goes on without counting those runs of the defect, so none of the numbers below is settled. As the Fermi level rises through the gap, the defect's charge goes from 0 to −1. (0/−1) lies 0.74 eV above the valence-band top and 3.34 eV below the conduction-band bottom: its hole traps itself on a single O (one with 4 Ba, 1 In and 1 Mg neighbours). That comes from the closed shell's own orbital, counted from the band edge, which avoids the self-interaction that spreads such a carrier. This level moves with that edge, so HSE06's shift is no part of its depth. A missing state could only deepen the acceptor level.", "At a charge of −1, it has 6 O at 2.07 to 2.39 Å, where In had 6 O at 2.12 to 2.34 Å. At a charge of 0 the defect has the trapped hole. 78% of its orbital is on one O. The O's bond to Mg, of 2.07 Å, lengthens by 0.11 Å, its bond to In, of 2.11 Å, lengthens by 0.14 Å, and its 4 bonds to Ba, of 2.75 to 3.07 Å, lengthen by between 0.05 and 0.13 Å.", "Formation energy, not settled: −0.25 eV with the Fermi level in mid-gap (1.05 eV at the valence-band top and −2.29 eV at the conduction-band bottom), under the conditions of growth that favour the defect most, with chemical potentials, counted from the elements at 0 K, of −4.85 eV for Mg and −3.21 eV for In, in equilibrium with O₂ gas at 1000 K and 1 bar, solid BaLaInO₄ (structure by analogy), solid La₂O₃ from the Materials Project and solid MgO from the Materials Project. Where the energy is below zero, the defect would form until it had moved the Fermi level.", "At a charge of 0 the defect can capture an electron from the conduction-band bottom, which frees 3.34 eV. Its luminescence isn't settled, since its levels aren't, so these numbers are only for information. The atoms then move, by 3.0 amu^½ Å in mass-weighted distance, and give 0.97 eV to phonons, so the emission peaks at 2.38 eV. Of that relaxation, 0.18 eV is the correction for the cell's size, mostly for the ions' polarisation beyond it. The motion and its forces are only those within the cell. By the forces that set off that motion, the phonons' mean energy is 49 meV, and so the Huang–Rhys factor is 20. That makes the band 0.51 eV wide at half its height in the cold, and 0.60 eV at 300 K. The two states' parabolas cross 1.5 eV up, which is the classical barrier to capture without light. Any error in HSE06's gap passes into these energies.", "At a charge of 0 at least one starting structure didn't settle, or rearranged the whole cell, and is left out."]}, "run_times": {"this_property": ["Our DFT code, r²SCAN single point (48 atoms, 16 k-points): 24 s on 4 vCPUs (AMD EPYC).", "Our DFT code, HSE06 single point with band energies (48 atoms, 16 k-points, bands at 1 k-point): 5.1 min on 32 vCPUs (AMD EPYC).", "Our DFT code, r²SCAN single point with band energies (48 atoms, 36 k-points, bands at 4 k-points): 16 s on 16 vCPUs (AMD EPYC).", "Our DFT code, r²SCAN DFPT Γ-point phonons, permittivity and Born charges with their ground state (48 atoms, 16 k-points, further k-points of its own for the field's response): 3.8 min on 16 vCPUs (AMD EPYC).", "pydefect, finite-size charge corrections, 18 runs: 2 to 10 s each on 4 vCPUs, summing to 60 s.", "Its runs, timed or not, include those on the perfect crystal, and any on an element, but not those behind its hull of competing phases."]}}